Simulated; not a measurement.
{"formula": "C8H3NOS2", "space_group": "P2_1/c", "property": "spin–orbit splittings at the band edges", "method": {"name": "r²SCAN with spin–orbit coupling", "program": "dft", "known_error": "In our tests on 11 semiconductors with no atom heavier than tellurium, r²SCAN's split-off energies were typically 5% under the measured ones (in Carrier and Wei, arXiv:cond-mat/0403409), while its gaps are usually too narrow, and its spin splittings have had only one test against measurement (Sakano et al., arXiv:1205.3005)."}, "notes": ["The bands, and so the gap, were made self-consistent with spin–orbit coupling, with no atom moved.", "The crystal has an inversion, which with time reversal keeps every level twofold, so no band's spins are split.", "Coordinates of k are in the reciprocal axes of the conventional cell.", "The remaining notes are on the crystal's structure and ground state.", "In a crystal of molecules, the gap in r²SCAN+rVV10 was typically 35 to 45% narrower than by G₀W₀ in our tests."], "structure": {"cell": {"a": 3.779, "b": 14.75, "c": 13.547, "beta": 92.91}, "sites": [["C", "4e", 0.0344, 0.1418, 0.009], ["C", "4e", 0.1095, 0.6675, 0.4003], ["C", "4e", 0.1737, 0.7402, 0.8822], ["C", "4e", 0.181, 0.6027, 0.3286], ["C", "4e", 0.2279, 0.5639, 0.8915], ["C", "4e", 0.3069, 0.7143, 0.7917], ["C", "4e", 0.3126, 0.6301, 0.2395], ["C", "4e", 0.3766, 0.721, 0.2205], ["H", "4e", 0.1334, 0.5317, 0.3439], ["H", "4e", 0.3676, 0.5808, 0.1832], ["H", "4e", 0.4823, 0.742, 0.1512], ["O", "4e", 0.2229, 0.0145, 0.4164], ["N", "4e", 0.1582, 0.1236, 0.9351], ["S", "4e", 0.0887, 0.6555, 0.9664], ["S", "4e", 0.3738, 0.5989, 0.7753]], "relaxed_in": "r²SCAN+rVV10", "starting_structure": "a measured one from the Crystallography Open Database"}, "values": {"r²SCAN_gap_without_the_coupling_eV": 2.88, "r²SCAN_gap_with_the_coupling_eV": 2.88, "valence_top_at": "Γ", "conduction_bottom_at": "zone-boundary point k = (0.5, 0, 0)", "valence_spin_splitting_meV": 0, "valence_spin_splitting_coefficient_α_eV_Å": 0, "conduction_spin_splitting_meV": 0, "conduction_spin_splitting_coefficient_α_eV_Å": 0}, "ground_state": {"method": "r²SCAN+rVV10", "program": "dft", "energy_above_hull_meV_per_atom": 289, "magnetic_order": "none"}, "notes_on_the_results": {"notes": ["Without the coupling, neither edge is a threefold level that lies clear of the other bands, so no split-off energy is given."]}, "run_times": {"this_property": ["r²SCAN single point, 2 runs (60 atoms): 14 s (56 k-points) and 18 s (12 k-points) on 16 vCPUs.", "r²SCAN single point with band energies, 3 runs (60 atoms, 12 k-points): from 12 s (bands at 10 k-points) to 28 s (bands at 40 k-points) on 16 vCPUs, summing to 57 s.", "r²SCAN+SOC single point with band energies (60 atoms, 12 k-points, with a search for the band edges over many further k-points): 70 s on 16 vCPUs (Intel Xeon).", "Together these used 42 vCPU-minutes."]}}